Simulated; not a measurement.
{"formula": "Ba3Zn3Al", "space_group": "Cmcm", "property": "Bader charges", "method": {"name": "r²SCAN, with Bader's analysis of the density", "program": "our DFT code", "known_error": "In our tests on over 100 crystals, our DFT code's and VASP's mean charges of an element differed by 0.01 e in the median, and by about 0.3 e at most, in perchlorates, where our DFT code's match a calculation with all the electrons."}, "notes": ["Sites are numbered by element in the order of the structure's list, and are given only where an element's atoms differ by 0.05 e or more.", "A Bader charge is not an oxidation state: in a salt it's usually smaller, and in an alloy it also counts how the atoms share the space.", "Our own script averages the atoms' charges, and gives any maximum of the density on a bond between two like atoms of a non-metal or metalloid to those atoms.", "Electrons between the atoms, as in an electride, count as an atom's unless the density has a maximum there."], "values": {"mean_charges_e": {"Ba": 1.03, "Zn": -0.95, "Al": -0.24}, "charges_of_unlike_sites_e": {"Ba1": 1.07, "Ba2": 1.01, "Zn1": -1.05, "Zn2": -0.9}, "mean_basin_volumes_Å3": {"Ba": 32.5, "Zn": 30.6, "Al": 29.1}}, "structure": {"cell": {"a": 4.558, "b": 12.368, "c": 15.495}, "sites": [["Ba", "4c", 0, 0.0065, 0.25], ["Ba", "8f", 0, 0.2674, 0.6019], ["Zn", "4c", 0, 0.3087, 0.25], ["Zn", "8f", 0, 0.4447, 0.076], ["Al", "4a", 0, 0, 0]], "relaxed_in": "r²SCAN", "starting_structure": "a calculated one from the Alexandria database"}, "ground_state": {"method": "r²SCAN", "program": "our DFT code", "energy_above_hull_meV_per_atom": 23, "magnetic_order": "none"}, "run_times": {"this_property": ["Our DFT code, r²SCAN single point with Bader charges (14 atoms, 192 k-points): 17 s on 16 vCPUs (AMD EPYC)."]}}